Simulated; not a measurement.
{"material": "amorphous SiO₂/largely crystalline HfO₂ with an oxide layer of 75% Ti and 25% Bi", "family": "dipole layers between amorphous silica and largely crystalline hafnia", "design": {"dopant": "Ti", "codopant": "Bi", "share": 25}, "added_cations_1e14_per_cm2": {"Bi": 1.81, "Ti": 5.44}, "method": "Learned potentials made this structure. NEP89 quenched the two films, and PET-MAD relaxed them, and then, with every mass set to 25 u, melted the middle of the stack at 5000 K, held it at 3200 K for 4.5 ps, cooled it to 1400 K in 9 ps and then to 100 K, and relaxed it. r²SCAN at 500 eV (PAW, Γ point, dipole correction) then relaxed it for up to 12 steps, towards 0.12 eV/Å. Atoms tagged 0 stayed where the potentials put them, and those tagged 2 moved as one body. The undoped stacks' and crystalline oxides' values were calculated beforehand in the DFT code, with the same PAW files. A threshold shift is the vacuum step of a blank, which is the same stack with a layer of HfO₂, less this stack's.", "check_against_measurements": "This method missed its check: for six elements, differences between mean shifts were 0.32 V off, where 0.25 was allowed and predicting no change gives 0.44. That supports a large change's direction, and not its size. The other quantities are unchecked. No measured shift was compared for Bi. Measured with Ti alone, in other stacks: about +0.25 V for 1 nm of its oxide (Maeng et al., Applied Physics Letters 96, 082905, 2010).", "limits": "There is no silicon channel, gate metal or fixed charge, and the layer was put at the interface by hand. The potentials have no explicit long-range electrostatics. PET-MAD's energies favour large dipoles more than r²SCAN's do, so it probably exaggerates differences between layers. The slab's free faces can set its gap. The melt's height is fixed by an assumed volume for each oxide, which the added thickness mostly repeats.", "note": "This is one small glass. Its step scatters from glass to glass by 0.6 to 1.2 V, depending on the layer, so only the mean of many is a prediction. A state's shares are as the DFT code divides it among the atoms, and another division would give other shares.", "zero_of_the_shifts": "The blank only adds HfO₂ to HfO₂, which should shift nothing, yet its vacuum step lies 0.26 ± 0.05 V from that of the stack with no layer, for an unknown cause. So the zero of these shifts is unsure by about that much, and those from the blank were mostly more negative than the measured ones.", "threshold_shift_of_all_cells_V": {"mean": -0.28, "standard_error": 0.057, "cells": 126, "mean_from_the_stack_with_no_layer": -0.018}, "r2SCAN": {"vacuum_step_hafnia_less_silica_eV": -0.185, "slab_gap_eV": 2.058, "highest_filled_state_shares": {"O": 0.96, "Si": 0.0, "Hf": 0.04, "Ti": 0.0, "Bi": 0.0}, "lowest_empty_state_shares": {"O": 0.43, "Si": 0.04, "Hf": 0.01, "Ti": 0.02, "Bi": 0.5}, "threshold_shift_V": -0.699, "largest_force_left_eV_per_angstrom": 0.074, "dopants": {"Bi": {"effective_coordination_number": 2.54, "oxygen_bond_angstrom": 2.097, "share_of_its_oxygens_on_Si": 0.6, "share_of_its_oxygens_on_Hf": 0.4}, "Ti": {"effective_coordination_number": 4.51, "oxygen_bond_angstrom": 1.894, "share_of_its_oxygens_on_Si": 0.2, "share_of_its_oxygens_on_Hf": 0.72}}, "Si_O_Si_bridges": 43, "oxygens_on_one_Si": 10, "O_O_bonds": 0}, "structure_from_the_learned_potentials": {"cell_angstrom": [10.5, 10.5, 29.0], "elements": "O Si O O O O Si O O O Si O O Si O O Si Si Si O O Si O O O Si Si O Si O O O Si O O Si Si O O Si O Si O Si O O O O Si Si O O Si O O Si O O Si O O O O O O O Si O O O Si O O O Hf O O O O O Hf O O Hf O O Hf O O O Hf O O O Hf O O O Hf O Hf O O O O O O O O O O O Hf O O Hf Hf Hf O O Hf O O Hf Hf Hf Hf Hf Hf Hf O O O Hf Hf Hf O O O O O O Hf O O Ti O O O O O O Bi O O Ti Bi Ti Ti O O O Ti O O Ti O", "tags": "01001000101100110111010010110011010010011000100000010010000101110110111111221222111211221221211221211122211212222211212222212122211111112111121211111111111111111111111", "positions_angstrom": [[7.891, 5.193, 6.341], [9.424, 1.822, 10.289], [6.822, 0.282, 8.071], [1.609, 0.13, 8.021], [1.782, 1.62, 10.306], [0.536, 1.276, 5.9], [8.693, 3.921, 7.005], [8.406, 7.182, 8.042], [3.73, 8.916, 11.469], [0.491, 7.145, 7.934], [10.218, 4.602, 9.511], [7.882, 1.906, 9.87], [2.058, 3.404, 5.391], [9.74, 7.282, 8.981], [9.806, 6.077, 10.083], [6.93, 8.886, 10.073], [4.563, 2.6, 8.279], [2.278, 8.279, 11.37], [0.507, 3.548, 15.432], [5.752, 4.466, 11.747], [5.439, 8.671, 7.774], [10.243, 9.512, 11.071], [3.94, 5.146, 5.252], [1.858, 6.798, 5.661], [1.386, 4.941, 9.188], [4.308, 0.776, 5.951], [4.847, 5.712, 11.31], [2.055, 7.642, 12.861], [6.03, 9.64, 8.924], [7.02, 7.79, 5.868], [5.873, 9.83, 12.245], [3.881, 1.109, 11.89], [7.302, 1.797, 8.337], [9.725, 8.717, 9.734], [4.41, 7.724, 5.506], [0.564, 7.515, 6.338], [6.592, 8.423, 11.631], [9.622, 7.086, 5.71], [4.414, 2.258, 5.202], [3.107, 2.24, 11.016], [9.678, 0.554, 11.278], [1.221, 1.483, 8.824], [6.127, 2.892, 8.377], [3.434, 6.524, 5.988], [3.685, 5.9, 12.468], [3.928, 3.719, 7.325], [5.436, 10.142, 5.594], [4.317, 1.161, 7.542], [8.194, 6.815, 6.462], [3.628, 3.622, 5.736], [8.135, 2.38, 7.053], [0.76, 3.994, 13.904], [0.884, 2.815, 6.32], [3.536, 6.479, 7.598], [10.118, 1.4, 8.901], [1.424, 10.497, 6.399], [8.848, 4.271, 8.566], [2.868, 0.084, 5.663], [5.616, 8.594, 6.157], [10.087, 3.36, 10.613], [0.703, 9.109, 6.081], [5.7, 7.089, 11.364], [2.749, 3.399, 12.03], [4.92, 10.439, 9.798], [10.112, 3.799, 6.232], [3.982, 2.686, 9.755], [2.758, 6.038, 9.07], [1.507, 2.741, 7.836], [4.037, 5.456, 9.906], [7.396, 5.382, 14.018], [4.572, 10.264, 11.367], [2.226, 7.22, 10.1], [1.719, 5.62, 17.775], [1.535, 0.948, 17.635], [9.991, 0.581, 22.268], [8.244, 9.965, 21.982], [4.58, 3.286, 16.587], [6.492, 9.643, 23.793], [8.242, 7.241, 21.79], [8.239, 1.991, 21.782], [1.287, 4.78, 19.549], [9.173, 0.376, 17.091], [4.551, 0.632, 15.245], [4.74, 8.495, 23.371], [6.433, 9.67, 16.636], [2.967, 5.832, 20.174], [1.24, 8.497, 23.374], [1.24, 4.718, 21.984], [10.213, 4.784, 16.163], [4.74, 9.966, 21.979], [8.24, 3.242, 23.368], [5.545, 3.608, 19.406], [8.241, 4.716, 21.982], [4.744, 8.498, 19.025], [5.978, 9.94, 18.607], [2.992, 1.95, 23.738], [2.995, 7.201, 23.746], [8.104, 4.132, 19.082], [6.491, 5.83, 22.273], [7.904, 7.813, 15.48], [6.352, 3.924, 17.646], [7.676, 8.898, 18.762], [4.738, 4.718, 21.983], [6.487, 7.202, 23.741], [6.49, 1.95, 23.736], [2.033, 3.359, 16.095], [6.394, 0.86, 20.072], [4.737, 7.242, 21.786], [10.008, 5.753, 20.023], [4.738, 1.992, 21.782], [9.987, 1.949, 23.741], [1.24, 9.967, 21.981], [2.99, 0.581, 22.267], [1.237, 7.244, 21.792], [4.709, 8.417, 14.404], [8.488, 2.176, 19.628], [8.242, 8.494, 23.372], [4.745, 6.658, 19.592], [2.989, 9.643, 23.794], [1.237, 1.994, 21.784], [4.739, 3.242, 23.368], [9.992, 9.641, 23.797], [9.988, 7.199, 23.75], [8.616, 8.886, 17.055], [9.99, 5.832, 22.276], [1.222, 1.498, 19.536], [1.239, 3.244, 23.37], [6.492, 0.579, 22.266], [2.989, 5.832, 22.275], [3.218, 1.556, 16.481], [7.255, 0.892, 14.88], [2.942, 0.68, 20.22], [7.385, 1.983, 17.872], [3.408, 5.001, 16.487], [8.352, 5.744, 15.671], [4.434, 2.072, 19.73], [6.49, 4.39, 23.796], [6.648, 6.17, 20.053], [2.448, 6.687, 15.5], [9.882, 0.758, 20.078], [10.459, 3.124, 19.343], [9.99, 4.39, 23.798], [0.635, 6.864, 16.501], [2.988, 4.39, 23.798], [10.02, 8.6, 12.351], [8.312, 5.931, 19.125], [1.355, 9.536, 10.947], [7.63, 8.167, 12.793], [4.486, 0.938, 18.027], [2.604, 3.127, 19.343], [1.924, 0.562, 15.216], [4.509, 5.467, 14.818], [1.516, 5.036, 12.293], [9.378, 6.924, 17.634], [7.624, 3.581, 15.933], [9.143, 8.311, 13.923], [5.893, 4.017, 13.81], [5.833, 10.028, 14.95], [0.436, 0.138, 16.061], [7.248, 5.734, 17.392], [10.126, 2.17, 15.595], [0.415, 8.842, 16.85], [3.594, 7.114, 14.04], [9.706, 9.771, 14.813], [10.072, 6.86, 14.742], [8.227, 1.772, 16.1], [4.662, 5.643, 17.843]]}, "structure_after_r2SCAN": {"cell_angstrom": [10.5, 10.5, 29.0], "elements": "O Si O O O O Si O O O Si O O Si O O Si Si Si O O Si O O O Si Si O Si O O O Si O O Si Si O O Si O Si O Si O O O O Si Si O O Si O O Si O O Si O O O O O O O Si O O O Si O O O Hf O O O O O Hf O O Hf O O Hf O O O Hf O O O Hf O O O Hf O Hf O O O O O O O O O O O Hf O O Hf Hf Hf O O Hf O O Hf Hf Hf Hf Hf Hf Hf O O O Hf Hf Hf O O O O O O Hf O O Ti O O O O O O Bi O O Ti Bi Ti Ti O O O Ti O O Ti O", "tags": "01001000101100110111010010110011010010011000100000010010000101110110111111221222111211221221211221211122211212222211212222212122211111112111121211111111111111111111111", "positions_angstrom": [[7.891, 5.193, 6.341], [9.423, 1.814, 10.294], [6.822, 0.282, 8.071], [1.609, 0.13, 8.021], [1.767, 1.559, 10.316], [0.536, 1.276, 5.9], [8.693, 3.921, 7.005], [8.406, 7.182, 8.042], [3.601, 8.84, 11.525], [0.491, 7.145, 7.934], [10.191, 4.615, 9.493], [7.883, 1.917, 9.866], [2.058, 3.404, 5.391], [9.74, 7.282, 8.981], [9.791, 6.082, 10.087], [6.947, 8.861, 10.028], [4.563, 2.6, 8.279], [2.172, 8.154, 11.378], [0.116, 3.051, 15.16], [5.633, 4.308, 11.56], [5.439, 8.671, 7.774], [10.153, 9.476, 11.089], [3.94, 5.146, 5.252], [1.858, 6.798, 5.661], [1.309, 4.924, 9.111], [4.308, 0.776, 5.951], [4.749, 5.564, 11.14], [1.874, 7.415, 12.796], [6.03, 9.64, 8.924], [7.02, 7.79, 5.868], [5.807, 9.57, 12.236], [3.899, 1.016, 11.895], [7.302, 1.797, 8.337], [9.701, 8.73, 9.693], [4.41, 7.724, 5.506], [0.564, 7.515, 6.338], [6.478, 8.188, 11.458], [9.622, 7.086, 5.71], [4.414, 2.258, 5.202], [3.108, 2.143, 11.026], [9.653, 0.548, 11.271], [1.221, 1.483, 8.824], [6.127, 2.892, 8.377], [3.434, 6.524, 5.988], [3.63, 5.805, 12.3], [3.928, 3.719, 7.325], [5.436, 10.142, 5.594], [4.317, 1.161, 7.542], [8.194, 6.815, 6.462], [3.628, 3.622, 5.736], [8.135, 2.38, 7.053], [0.316, 3.429, 13.596], [0.884, 2.815, 6.32], [3.536, 6.479, 7.598], [10.116, 1.425, 8.897], [1.424, 10.497, 6.399], [8.848, 4.271, 8.566], [2.868, 0.084, 5.663], [5.616, 8.594, 6.157], [10.094, 3.371, 10.61], [0.703, 9.109, 6.081], [5.53, 6.976, 10.961], [2.716, 3.284, 12.063], [4.883, 10.337, 9.825], [10.112, 3.799, 6.232], [3.973, 2.582, 9.756], [2.689, 5.998, 9.019], [1.507, 2.741, 7.836], [3.899, 5.256, 9.783], [7.167, 4.944, 13.812], [4.51, 10.122, 11.385], [2.203, 7.182, 10.045], [1.324, 5.087, 17.504], [1.117, 0.498, 17.343], [9.445, -0.017, 21.973], [7.697, 9.367, 21.686], [4.169, 2.754, 16.355], [5.945, 9.045, 23.498], [7.696, 6.644, 21.494], [7.693, 1.394, 21.487], [0.802, 4.249, 19.263], [8.794, -0.047, 16.948], [4.191, 0.194, 14.904], [4.194, 7.898, 23.075], [6.157, 9.295, 16.347], [2.447, 5.282, 19.893], [0.694, 7.899, 23.079], [0.694, 4.121, 21.689], [9.87, 4.307, 15.889], [4.194, 9.368, 21.684], [7.694, 2.645, 23.073], [5.159, 2.94, 19.194], [7.695, 4.119, 21.687], [4.231, 7.929, 18.636], [5.511, 9.345, 18.286], [2.446, 1.352, 23.442], [2.449, 6.604, 23.451], [7.642, 3.711, 18.816], [5.944, 5.232, 21.978], [7.595, 7.322, 15.25], [5.912, 3.49, 17.469], [7.198, 8.265, 18.468], [4.192, 4.12, 21.687], [5.941, 6.604, 23.446], [5.944, 1.353, 23.44], [1.652, 2.865, 15.766], [5.768, 0.178, 19.79], [4.191, 6.645, 21.491], [9.522, 5.251, 19.73], [4.192, 1.394, 21.487], [9.441, 1.351, 23.446], [0.694, 9.369, 21.686], [2.444, -0.017, 21.972], [0.691, 6.647, 21.496], [4.546, 7.996, 14.268], [8.052, 1.751, 19.38], [7.696, 7.897, 23.077], [4.217, 6.147, 19.354], [2.443, 9.045, 23.499], [0.691, 1.396, 21.489], [4.193, 2.645, 23.072], [9.446, 9.044, 23.502], [9.442, 6.602, 23.455], [8.255, 8.425, 16.815], [9.444, 5.235, 21.98], [0.726, 0.96, 19.269], [0.693, 2.647, 23.075], [5.946, -0.018, 21.971], [2.443, 5.235, 21.979], [2.841, 1.05, 16.171], [6.9, 0.589, 14.619], [2.416, 0.096, 19.914], [6.954, 1.512, 17.663], [3.015, 4.47, 16.243], [8.013, 5.267, 15.532], [3.955, 1.453, 19.437], [5.944, 3.793, 23.5], [6.09, 5.614, 19.782], [2.114, 6.17, 15.262], [9.372, 0.244, 19.799], [9.953, 2.61, 19.074], [9.444, 3.792, 23.503], [0.311, 6.416, 16.273], [2.442, 3.793, 23.502], [9.775, 8.564, 12.316], [7.821, 5.531, 18.882], [1.26, 9.438, 11.019], [7.449, 7.644, 12.558], [4.011, 0.339, 17.7], [2.109, 2.577, 19.092], [1.513, 0.053, 14.94], [4.217, 4.999, 14.647], [1.249, 4.729, 12.313], [9.017, 6.428, 17.336], [7.242, 3.172, 15.797], [8.864, 7.868, 13.761], [5.629, 3.643, 13.575], [5.565, 9.683, 14.666], [0.06, -0.315, 15.878], [6.806, 5.343, 17.182], [9.728, 1.698, 15.364], [0.066, 8.379, 16.646], [3.394, 6.737, 13.921], [9.187, 9.33, 14.754], [9.819, 6.415, 14.485], [7.848, 1.334, 15.936], [4.248, 5.034, 17.649]]}, "run_times": ["melt and quench of 2 cells with the learned potential PET-MAD, 64 runs (167 atoms): 2,158 to 6,281 s each on 4 vCPUs (AMD EPYC, Intel Xeon).", "r²SCAN relaxation, 128 runs (167 atoms): 103 to 1,185 s each on 16 vCPUs (AMD EPYC, Intel Xeon).", "HSE06 single point, 4 runs (167 atoms): 488 to 725 s each on 16 vCPUs (AMD EPYC, Intel Xeon)."]}